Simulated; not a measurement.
{"series": "the O 1s line of O that is bonded to two Si and one La at an interface, from that of the amorphous SiO₂ there, by the stack", "what_changes": "the stack, and the atom's own place and strain", "about": "These values are gathered from the members' own records, and the series may have further members that aren't given here. A pair of members is compared in the methods that have both. The methods disagree on it if two put it in opposite orders, each by more than any stated margin, and it's otherwise too close to tell if one is within that margin. Signs are counted likewise. A percentage is null where the mean size is within the margin. Agreement between methods doesn't show that they're right.", "quantities": [{"quantity": "its shift, in eV", "methods_and_checks": ["XPS binding energies by ΔSCF in VASP 6.6.1, with plane waves to 420 eV and PAW potentials, in the screened hybrid HSE06, the meta-GGA r²SCAN and the GGA PBEsol, each self-consistent. A binding energy is the total energy with one core electron taken from one atom, less the ground state's, with the atoms held. The valence electrons relax about the hole. The hole is spherical and has no spin, and the other core electrons are frozen, so there are no multiplets, spin–orbit splittings, satellites or widths. The structures were relaxed beforehand in our DFT code's HSE06. The runs have the one k-point (¼, ¼, ¼). The electron leaves the cell, and the hole's periodic images are removed by this study's own solution of Komsa and Pasquarello's model, with the layers' calculated optical permittivities. That leaves a lone hole at its nearest interface, with the thick layer on each side going on for ever, and with any layer of under 8.5 Å between them as it is. No layer has free carriers. Each binding energy is calculated as a difference from the same line in a gas, and put on an absolute scale by the measured O 1s at 539.9 eV in H₂O (as given in Huang, J. Chem. Theory Comput., 20, 7990, 2024). A shift uses no measured value. The valence edge of Si is its bulk's, at the layer's middle in the clean stack, in each functional's own bands, and a crystal's includes spin–orbit coupling. Its distance from this cell's last filled level is our DFT code's, with r²SCAN's for PBEsol. A measurement from the Fermi level is higher by that level's height over the edge. Against measurements, this study's HSE06 values (r²SCAN's at metals) were off on average by 0.32 eV (28.4%) in 55 shifts of atoms at interfaces or defects (with the right sign in 50 of the 51 of 0.3 eV or more), 0.33 eV (12.1%) in 16 shifts between layers (with the right sign in 16 of the 16 of 0.3 eV or more) and 0.42 eV (42% of a typical shift of 1 eV) in 38 lines counted from another element's or from a metal's Fermi level. Our marks are 25% with nine right signs in ten for each of the first two groups, and 0.5 eV for the third. By those, the first misses. Without GeO₂'s values, whose miss led us to change Ge's PAW file, the first group was 0.29 eV (26.6%) off, and the first misses. 49 more measured values have no calculated one. A measured peak's assignment to a bonding is itself often inferred, and some were measured on another shell, as Ga's and Ge's 3d. Of the shifts in the first two groups, O's 12 were 0.50 eV (32.1%) off. As a test of the frozen core, HSE06's shifts between gas molecules were set against all-electron ΔSCF in PySCF: O 1s was, on average over 15 shifts, 0.02 eV (1%) off. Each value is one atom's, in one small model, and atoms of one bonding differ by a few tenths of an eV in a glass. The core is frozen but for the hole."], "members": [{"member": "O190 in a stack of La-doped HfO₂/SiO₂ on Si(001), at interface 2", "HSE06": 0.07, "r²SCAN": 0.05, "PBEsol": 0.07}, {"member": "O266 in a stack of La-doped HfO₂/SiO₂ on Si(001), 0.4 Å into the amorphous SiO₂ from interface 3", "HSE06": -0.69, "r²SCAN": -0.7, "PBEsol": -0.62}], "agreement": {"margin": 0.1, "all methods": {"on_each_member's_sign": {"agree": 1, "disagree": 0, "too_close_to_tell": 1}, "on_each_pair's_order": {"agree": 1, "disagree": 0}}, "r²SCAN against HSE06": {"on_each_member's_sign": {"agree": 1, "disagree": 0, "too_close_to_tell": 1}, "on_each_pair's_order": {"agree": 1, "disagree": 0}, "mean_difference": -0.015, "mean_absolute_difference_as_percent_of_the_mean_size": 3.9, "mean_absolute_difference_in_changes_between_members_as_percent_of_their_mean_size": 1.3}, "PBEsol against HSE06": {"on_each_member's_sign": {"agree": 1, "disagree": 0, "too_close_to_tell": 1}, "on_each_pair's_order": {"agree": 1, "disagree": 0}, "mean_difference": 0.035, "mean_absolute_difference_as_percent_of_the_mean_size": 9.2, "mean_absolute_difference_in_changes_between_members_as_percent_of_their_mean_size": 9.2}}}]}